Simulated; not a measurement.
{"formula": "ZrTa2Si", "space_group": "Cmcm", "property": "orbital make-up of the electronic states", "method": {"name": "r²SCAN, with Löwdin's projections of the states", "program": "our DFT code", "known_error": "In our tests on 61 crystals, our DFT code and VASP agreed within 0.05 eV on a centre and 1 point on a share nine times in ten, but another choice of orbitals often changes a share by 10 to 60% of itself, and typically moves a centre by 0.1 eV, or by 0.3 for an early metal's d and 0.7 for a metal's p."}, "notes": ["Our DFT code projects the states on free atoms' orbitals, made orthogonal by Löwdin's method, and our own script averages over energy, so counts and shares are approximate.", "A shell's centre is the mean energy of the middle 80% of its filled states, over all its element's atoms, and its marks are the means around their 10% and 90% points. Its count includes its share of the bonds, so a formally empty shell has one too.", "Energies are from the Fermi level, and states are counted down to −17 eV. A shell may have gaps between its marks, so its centre is a mean and needn't be a level. Weight in a distant band can pull a mark far out, and the centre too.", "Densities of states are of both spins, and are converged to about 5%, except beside narrow peaks and in dips. Those at the Fermi level are averaged over about 0.1 eV, so beside a steep edge they take in its tail.", "The rest of the states lies in shells that aren't named, such as most elements' outer s, or in no orbital, as between the atoms. Most metals' empty p shells aren't projected on, so their neighbours' counts and shares take in part of that weight.", "These states are calculated without spin–orbit coupling, which would split Ta 5d."], "values": {"filled_shells": {"Zr 4d": {"electrons_per_atom": 3.1, "centre_eV": -1.72, "lower_mark_eV": -4.7, "upper_mark_eV": -0.5}, "Ta 5d": {"electrons_per_atom": 4.0, "centre_eV": -1.92, "lower_mark_eV": -4.8, "upper_mark_eV": -0.5}, "Si 3p": {"electrons_per_atom": 3.0, "centre_eV": -3.37, "lower_mark_eV": -5.3, "upper_mark_eV": -1.1}}, "states_at_the_fermi_level_per_eV_per_atom": 0.55, "mean_states_per_eV_per_atom_in_ranges_from_the_fermi_level": {"−1.5 to 0 eV": 1.02, "−0.3 to 0 eV": 0.45, "0 to 0.3 eV": 0.6, "0 to 1.5 eV": 0.55}, "shares_at_the_fermi_level_percent": {"Ta 5d": 67, "Zr 4d": 22, "Si 3p": 3, "the rest": 8}, "states_at_the_fermi_level_per_eV_per_atom_of_its_element": {"Zr 4d": 0.49, "Ta 5d": 0.74, "Si 3p": 0.073}}, "structure": {"cell": {"a": 3.611, "b": 10.013, "c": 8.03}, "sites": [["Zr", "4c", 0, 0.0501, 0.25], ["Ta", "8f", 0, 0.3566, 0.0483], ["Si", "4c", 0, 0.7627, 0.25]], "relaxed_in": "r²SCAN", "starting_structure": "a calculated one from the Alexandria database"}, "ground_state": {"method": "r²SCAN", "program": "our DFT code", "energy_above_hull_meV_per_atom": 74, "magnetic_order": "none"}, "notes_on_the_results": {"notes": ["Within 1.5 eV of the Fermi level the density of states, per eV and atom and averaged over about 0.1 eV, is highest (1.60) at −1.05 eV. It stays above half of that from −2.28 to −0.38 eV, which reaches beyond those 1.5 eV. Within 1.5 eV of the Fermi level it is lowest (0.41) at −0.15 eV."]}, "run_times": {"this_property": ["Our DFT code, r²SCAN single point with density of states (8 atoms, 605 k-points, 2,888-point k-mesh for the density of states): 25 s on 16 vCPUs (AMD EPYC)."]}}